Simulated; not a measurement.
{"formula": "RbNa2As", "space_group": "Pmmn", "property": "electric field gradients and quadrupole couplings", "method": {"name": "r²SCAN+rVV10", "program": "dft", "known_error": "In our tests on 74 crystals, 83 quadrupole couplings of various elements lay typically 10% from the measured ones, and within 25% four times in five, though small ones can be far off."}, "notes": ["The gradients are for atoms at rest. Vzz is the tensor's principal value of largest size. A coupling is the size of eQVzz/h, for the isotope's tabulated quadrupole moment Q (Stone, IAEA, INDC(NDS)-0833, 2021)."], "caution": "The crystal's structure or ground state is in some doubt; see the notes after the results.", "values": {"sites": {"Rb": {"Vzz_1e21_V_per_m2": 2.15, "asymmetry": 0.67, "isotope": "87Rb", "quadrupole_coupling_size_MHz": 6.93, "highest_NQR_line_MHz": 3.72}, "Na": {"Vzz_1e21_V_per_m2": 2.04, "asymmetry": 0.16, "isotope": "23Na", "quadrupole_coupling_size_MHz": 5.12, "highest_NQR_line_MHz": 2.57}, "As": {"Vzz_1e21_V_per_m2": 4.07, "asymmetry": 0.57, "Vzz_axis": "along c", "isotope": "75As", "quadrupole_coupling_size_MHz": 30.6, "highest_NQR_line_MHz": 16.1}}}, "structure": {"origin_choice": 2, "cell": {"a": 5.054, "b": 6.829, "c": 7.207}, "sites": [["Rb", "2a", 0.25, 0.25, 0.0735], ["Na", "4e", 0.25, 0.0294, 0.6123], ["As", "2b", 0.25, 0.75, 0.2953]], "relaxed_in": "r²SCAN+rVV10", "starting_structure": "a calculated one from the Alexandria database"}, "ground_state": {"method": "r²SCAN+rVV10", "program": "dft", "energy_above_hull_meV_per_atom": 13, "magnetic_order": "none"}, "notes_on_the_results": {"notes": ["By Löwdin's projections, As's p orbital along the axis of Vzz holds 1.56 electrons, and the two across it 1.60 each on average. These counts move charge from anions to cations, so they compare only between sites with like neighbours, and to about 0.03 electron. In our tests an imbalance of under 0.2 electron followed the gradient poorly.", "The remaining notes are on the crystal's structure and ground state.", "Learned potentials relaxed some other structures of this formula and put them higher, and DFT didn't calculate them, so one may still be lower.", "In r²SCAN+rVV10, a gap as narrow as this crystal's is often half the real one, or less."]}, "run_times": {"this_property": ["r²SCAN+rVV10 single point with electric field gradients (8 atoms, 160 k-points): 19 s on 4 vCPUs (Intel Xeon).", "r²SCAN+rVV10 single point (8 atoms, 160 k-points): 20 s on 4 vCPUs (Intel Xeon).", "Together these used 2.6 vCPU-minutes."]}}